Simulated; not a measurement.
{"formula": "Hg4BeSe5", "space_group": "I-4", "property": "band gap under pressure", "method": {"name": "r²SCAN+rVV10, from cells of slightly less and more volume with the shape and atoms relaxed, at 0 K", "program": "dft", "known_error": "In our tests of r²SCAN on nine mostly stiff crystals without moments, the gap's dE/d ln V was on average 1.0 eV from the measured one and its dE/dP 7 meV per GPa, though a soft crystal's error per GPa can be many times that."}, "notes": ["The remaining notes are on the crystal's structure and ground state.", "With spin–orbit coupling a gap in r²SCAN+rVV10 is usually too narrow, so it needn't be nearer the real one than the gap without."], "caution": "Some of these results are doubtful; see the notes after them.", "structure": {"cell": {"a": 9.336, "c": 5.957}, "sites": [["Hg", "8g", 0.1011, 0.2874, 0.4983], ["Be", "2a", 0, 0, 0], ["Se", "2c", 0, 0.5, 0.25], ["Se", "8g", 0.0843, 0.8201, 0.789]], "relaxed_in": "r²SCAN+rVV10", "starting_structure": "a calculated one, made by putting other elements into a structure from the Materials Project or the Crystallography Open Database and relaxing it with the learned potential PET-OMat"}, "values": {"gap_slope_with_pressure_meV_per_GPa": 35.8, "gap_slope_with_log_volume_eV": -2.07, "least_direct_gap_slope_with_log_volume_eV": -2.07, "hydrostatic_bulk_modulus_GPa": 57.7}, "ground_state": {"method": "r²SCAN+rVV10", "program": "dft", "energy_above_hull_meV_per_atom": 35, "band_gap_eV": 0.12, "band_gap_with_spin_orbit_eV": 0.0, "magnetic_order": "none"}, "notes_on_the_results": {"notes": ["With 1% less and more volume (steps of 0.01 in ln V), and the shape and atoms relaxed, the pressure changes by +0.59 and −0.56 GPa, which is a bulk modulus of 57.7 GPa. Each 1% of volume changes a by 0.36% and c by 0.28%.", "The r²SCAN+rVV10 gap changes by +21 meV when squeezed and by −21 meV when stretched, so dE/d ln V is −2.07 eV and dE/dP is 35.8 meV per GPa.", "The gap stays direct, so the least direct gap has nearly the same slope.", "Spin–orbit coupling closes the gap in r²SCAN+rVV10, so these values, which leave it out, may be far off.", "The remaining notes are on the crystal's structure and ground state.", "In r²SCAN+rVV10, a gap as narrow as this crystal's is often half the real one, or less."]}, "run_times": {"this_property": ["r²SCAN+rVV10 relaxation in a fixed cell, 5 runs (10 atoms, 160 k-points): from 8 s (1 step) to 17 s (4 steps) on 16 vCPUs (AMD EPYC), summing to 62 s.", "r²SCAN+rVV10 single point with band energies, 3 runs (10 atoms, 96 k-points, bands at 91 k-points): 12 to 13 s each on 16 vCPUs (AMD EPYC), summing to 37 s.", "Together these used 26 vCPU-minutes."]}}